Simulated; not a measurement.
{"film": "amorphous In–Ga oxide (In:Ga = 1:5)", "defect": "an oxygen vacancy", "method": "Plane-wave PAW DFT in VASP 6.6.1, with the potentials In_d, Ga_d_GW, Zn, O and H, at 450 eV, in a periodic amorphous cell of about 72 metal atoms, made self-consistent at the one k-point (¼, ¼, ¼). Each run begins with a rough one in PBEsol, which in a charged cell gives a BRMIX warning, as it starts from neutral atoms. Every run is a single point at a structure that r²SCAN relaxed in our DFT code, in a cell that a learned potential had quenched. A defect's structure is a minimum from a search about one site. It needn't be the lowest there, nor its charge the stable one. The cell has one defect for about 100 O, and a uniform background cancels any charge. Its O are matched to the perfect film's by the least movement, which also names any vacant site, and a distance from the defect is from the nearest of that site and its H. r²SCAN and LAK are meta-GGAs, and HSE06 is a screened hybrid. A quadrupole coupling, as NMR sees it, is C_Q = eQV_zz/h, where V_zz is the largest principal value in size of the electric field gradient at the nucleus, with the atoms at rest and no spin. η is that tensor's asymmetry, from 0 to 1, and near 1 the sign of C_Q means little. Q is 2.85783 for ²H, −25.58 for ¹⁷O, 772 for ¹¹⁵In, 107 for ⁷¹Ga and 122 for ⁶⁷Zn, in mb (Pyykkö, Mol. Phys. 116, 1328, 2018), the last good to 8%. The cores are frozen, so their polarisation is left out. The atoms described are any H, any hydroxyl's O, the nearest metal to any H on metal and, where electrons are trapped, the nearby metal or pair of metals whose spheres gain most s electrons in r²SCAN. Beside an H, those must also match the metals that hold the electrons in our DFT code. If that leaves no O or no metal, the most changed one is added, which is that within 4 Å whose 1s level the defect moves most, up or down. In, Ga and Zn count as bonded to O within 2.65, 2.35 and 2.5 Å, and to H within 2.45, 2.2 and 2.25, and H to O within 1.3.", "film's_making": "The film is modelled by 8 cubic, periodic and stoichiometric cells of 180 atoms, with no surface and no hydrogen of their own. A learned potential cooled each from a melt, at 10 K/ps from 1,900 to 700 K, at no pressure. r²SCAN relaxed the cells to zero pressure, though a cube keeps a shear stress of about 1 GPa, and aged them: it put a vacancy (neutral, and +2) or a proton at each O, or a hydride beside each metal atom, relaxed, undid that and relaxed again, and kept any form that was over 0.04 eV lower with no O–O or metal–metal bond. A wider search can still find lower ones. A sputtered or ALD film isn't made so, and its structure may differ.", "known_errors": "Against PySCF's r²SCAN with all electrons in 11 small molecules, the gradients at In, Ga and Zn were on average 10 to 12% too small with the usual potentials, and 2 to 4% with semicore ones, which free the next s and p shells. With either they were about 4% too small at O, and 3% too large at H. In four cells of amorphous InGaZnO₄, semicore potentials raised In's by 10%, Ga's by 9% and Zn's by 4%. No value here is corrected for that. In five defects' cells with the usual potentials, a cutoff of 600 eV or four k-points moved an element's in r²SCAN by under 1% on average. No larger cell was tried, and no second code has repeated a film.", "lab_check": "Against seven measured couplings of Zn, Ga and O in crystalline oxides and hydroxides, r²SCAN's median miss was 20%, which misses our bar of 15%, LAK's 20% and HSE06's 18%. r²SCAN's were 20 to 26% too small at three Ga, 43% at the one Zn, and up to 17% too large at three O. With semicore potentials, which we tried afterwards, its median miss was 18%. We found none at In or H, or in a film.", "series": "Quadrupole couplings: oxygen vacancies in amorphous In–Ga oxide (In:Ga = 1:5)", "cell": {"name": "cell 1, site 116", "atoms_with_no_defect": "In12 Ga60 O108", "side_Å": 12.97, "film's_density_g/cm³": 5.5}, "charge": "0", "metals_about_the_vacant_site_in_the_perfect_film": "Ga4", "atoms_within_4_Å_of_the_defect_or_described_below,_by_their_numbers_in_this_cell,_xyz_in_Å": "the vacant site: 0.00 0.00 0.00; Ga 28: -1.20 0.40 0.47; Ga 31: 0.31 0.28 -1.59; O 163: -0.12 0.86 1.99; Ga 41: 0.71 -2.14 -0.20; Ga 48: 1.58 0.30 1.71; O 139: 1.50 -1.18 -1.65; O 138: 1.99 -1.37 1.01; O 103: -0.58 -2.25 1.29; O 159: -1.00 -2.02 -1.42; O 95: 1.38 1.84 -1.72; O 153: -2.79 -0.63 0.63; O 83: -2.38 1.89 0.53; O 80: 2.56 1.57 0.77; O 152: -0.78 0.57 -3.08; O 125: -0.05 3.33 0.51; Ga 59: 1.69 2.99 -0.18; In 9: -2.34 -2.60 0.08; Ga 42: -2.27 1.53 -2.65; Ga 53: -1.75 3.43 -0.22; In 1: -0.47 2.89 2.53", "nuclei": [{"nucleus": "¹⁷O of atom 163", "is": "the most changed O within 4 Å", "neighbours_(and_how_many_O_each_metal_has)": "Ga at 1.81 Å (4 O), Ga at 1.92 Å (3 O), In at 2.12 Å (5 O)", "from_the_defect_Å": 2.17, "in_the_perfect_film": "Ga at 1.84 Å (5 O), Ga at 1.92 Å (5 O), In at 2.07 Å (5 O)", "moved_from_there_Å": 0.41, "in_the_perfect_film_in_r²SCAN": {"C_Q_MHz": 4.77, "η": 0.31}, "C_Q_MHz": {"r²SCAN": 5.44, "LAK": 5.16, "HSE06": 5.58}, "η": {"r²SCAN": 0.13, "LAK": 0.13, "HSE06": 0.15}}, {"nucleus": "⁷¹Ga of atom 28", "is": "a metal with a share of the trapped electrons", "neighbours": "O at 1.90, 1.90 and 1.92 Å; nearest metal Ga at 2.56 Å", "from_the_defect_Å": 1.35, "in_the_perfect_film": "O at 1.92, 1.94, 1.95, 1.96 and 2.03 Å; nearest metal Ga at 2.92 Å", "moved_from_there_Å": 0.98, "s_electrons_gained_in_r²SCAN": 0.15, "in_the_perfect_film_in_r²SCAN": {"C_Q_MHz": 19.6, "η": 0.73}, "C_Q_MHz": {"r²SCAN": 20.1, "LAK": -21.4, "HSE06": -20.8}, "η": {"r²SCAN": 0.98, "LAK": 0.95, "HSE06": 1.0}}, {"nucleus": "⁷¹Ga of atom 31", "is": "a metal with a share of the trapped electrons", "neighbours": "O at 1.86, 1.88 and 1.89 Å; nearest metal Ga at 2.56 Å", "from_the_defect_Å": 1.65, "in_the_perfect_film": "O at 1.82, 1.83, 1.84 and 1.89 Å; nearest metal Ga at 2.75 Å", "moved_from_there_Å": 0.32, "s_electrons_gained_in_r²SCAN": 0.07, "in_the_perfect_film_in_r²SCAN": {"C_Q_MHz": -15.1, "η": 0.89}, "C_Q_MHz": {"r²SCAN": 9.2, "LAK": 10.2, "HSE06": 9.7}, "η": {"r²SCAN": 0.3, "LAK": 0.52, "HSE06": 0.34}}], "other_atoms_within_4_Å": {"columns": "the atom (and its neighbours), its distance from the defect in Å, C_Q in MHz in the perfect film in r²SCAN, the same here in r²SCAN, LAK and HSE06, and η here in r²SCAN", "rows": ["Ga 41 (5 O, was 6 O) 2.26 -9.7 20.3 20.4 20.7 0.43", "Ga 48 (4 O, was 5 O) 2.35 -17.1 -13.3 -13.4 -14.0 0.98", "O 139 (Ga3) 2.52 5.50 5.99 5.69 6.17 0.59", "O 138 (Ga3) 2.62 4.36 5.60 5.31 5.77 0.12", "O 103 (InGa2) 2.66 -4.47 -4.89 -4.69 -5.00 0.80", "O 159 (InGa2) 2.67 4.77 4.45 4.20 4.61 0.87", "O 95 (Ga3) 2.87 4.73 4.88 4.55 5.07 0.38", "O 153 (In2Ga, was In2Ga2) 2.93 3.26 3.18 2.94 3.38 0.64", "O 83 (InGa2) 3.08 3.96 2.61 2.40 2.78 0.53", "O 80 (InGa2) 3.10 5.28 5.48 5.14 5.67 0.07", "O 152 (Ga3) 3.22 6.26 5.88 5.50 6.09 0.22", "O 125 (InGa2) 3.37 6.85 7.01 6.68 7.15 0.12", "Ga 59 (5 O) 3.44 10.6 12.6 12.5 12.9 0.14", "In 9 (5 O) 3.50 322 319 314 336 0.18", "Ga 42 (4 O) 3.81 23.6 22.4 22.5 23.1 0.69", "Ga 53 (4 O) 3.86 -9.1 -11.3 -11.2 -11.9 0.32", "In 1 (5 O) 3.87 395 429 422 449 0.77"]}, "run_times": ["r²SCAN ground state, with core levels and field gradients, in VASP, 2 runs (179 to 180 atoms): 590 to 817 s each on 16 vCPUs (AMD EPYC, Intel Xeon).", "LAK ground state, with core levels and field gradients, in VASP (179 atoms): 654 s on 16 vCPUs (Intel Xeon).", "HSE06 ground state, with core levels and field gradients, in VASP (179 atoms): 4,237 s on 16 vCPUs (AMD EPYC)."]}